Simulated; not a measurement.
{"formula": "Ti8Mo2Mn", "space_group": "C2/m", "property": "relaxed structure and formation energy", "method": {"name": "r²SCAN", "program": "dft", "known_error": "On magnetic metals in our tests, it missed measured formation enthalpies by 0.08 eV per atom and volumes by 2% on average. Its competing phases and elements may have used any of our builds. Put on one zero, their energies agreed within 0.13 meV per atom in nine of ten, but about one magnetic run in fifty ended in another state."}, "notes": ["A learned potential took the relaxation's first steps, and DFT finished it. No distortion of lower symmetry was looked for, except any that an order of spins or orbitals brings, so the crystal may be unstable against one.", "The hull is built from a list of measured and predicted phases of these elements, in the same method. Most of those were relaxed by a learned potential and then loosely by DFT, which in a few left the potential's cell as it was.", "In our tests the cohesive energies of 22 transition metals missed by 0.4 eV per atom on average, and a compound carries its elements' errors in proportion.", "The states at the Fermi level are averaged over about 0.1 eV.", "A label such as Ti1 counts that element's sites, in the structure's order.", "The formation energy is relative to ω-Ti (lower in r²SCAN than its usual form), bcc Mo and antiferromagnetic δ-Mn (lower in r²SCAN than its usual form).", "Our list of phases has no other structure of this formula, so none was compared.", "r²SCAN can give a metal moments that are too large, or that the real one lacks, and can choose the wrong order."], "caution": "Some of these results are doubtful; see the notes after them.", "values": {"formation_energy_eV_per_atom": -0.044, "energy_above_hull_meV_per_atom": 26, "cohesive_energy_eV_per_atom": 4.77, "band_gap_eV": 0.0, "states_at_fermi_level_per_eV_per_atom": 1.05, "unenhanced_sommerfeld_coefficient_mJ_per_K2_per_mol_of_atoms": 2.46, "density_g_per_cm3": 5.75, "volume_Å3_per_atom": 16.53, "magnetic_order": "antiferromagnetic", "kind_of_order_is_decided_in_this_method": true, "net_moment_μB_per_formula_unit": 0.0, "dimensions_of_bonding": 3, "is_polar": false, "nearest_neighbours_Å": {"Ti–Mo": 2.62, "Ti–Mn": 2.68}, "neighbours": {"Ti1": "3 Mo (2 at 2.70 and 1 at 2.72 Å), 1 Mn at 2.81 Å and 10 Ti at 2.88 to 3.36 Å", "Ti2": "3 Mo (1 at 2.62 and 2 at 3.30 Å), 1 Mn at 2.68 Å and 10 Ti at 2.74 to 3.36 Å", "Ti3": "3 Mo at 2.72 Å, 2 Mn at 2.83 Å and 9 Ti at 2.89 to 3.43 Å", "Ti4": "2 Mo at 2.66 and 3.29 Å, 10 Ti at 2.75 to 3.22 Å and 2 Mn at 3.24 Å", "Mo": "11 Ti (8 at 2.62 to 2.72 and 3 at 3.29 to 3.30 Å), 1 Mn at 3.23 Å and 2 Mo at 3.26 Å", "Mn": "12 Ti (8 at 2.68 to 2.83 and 4 at 3.24 Å) and 2 Mo at 3.23 Å"}, "lowest_mixture_of_other_formulas": [{"formula": "Ti2Mo", "space_group": "C2/m", "share_of_atoms": 0.545, "formation_energy_eV_per_atom": -0.087, "structure_is_by_analogy": true}, {"formula": "Ti", "share_of_atoms": 0.273}, {"formula": "TiMn", "space_group": "Pm-3m", "share_of_atoms": 0.182, "formation_energy_eV_per_atom": -0.124, "structure_is_by_analogy": true}], "energy_above_that_mixture_meV_per_atom": 26}, "structure": {"cell": {"a": 13.255, "b": 4.5, "c": 7.047, "beta": 120.11}, "sites": [["Ti", "4i", 0.1005, 0, 0.4585], ["Ti", "4i", 0.1821, 0, 0.9336], ["Ti", "4i", 0.3558, 0, 0.8004], ["Ti", "4i", 0.4461, 0, 0.2682], ["Mo", "4i", 0.2749, 0, 0.3611], ["Mn", "2a", 0, 0, 0]], "relaxed_in": "r²SCAN", "before_relaxation": {"source": "a calculated one from the Alexandria database", "space_group": "C2/m", "cell": {"a": 14.158, "b": 4.432, "c": 5.914, "beta": 105.35}, "sites": [["Ti", "4i", 0.1056, 0, 0.4343], ["Ti", "4i", 0.155, 0, 0.9222], ["Ti", "4i", 0.3255, 0, 0.7897], ["Ti", "4i", 0.4793, 0, 0.2356], ["Mo", "4i", 0.2977, 0, 0.3388], ["Mn", "2a", 0, 0, 0]]}}, "notes_on_the_results": {"notes": ["The crystal's relaxation moved far from the starting structure."]}, "run_times": {"relaxation_and_ground_state": ["The learned potential PET-OMat, first guess at the structure, which DFT may not use (11 atoms): 9 s on 4 vCPUs (Intel Xeon).", "r²SCAN single point (11 atoms, 60 k-points, spin-polarised): 3.7 min on 4 vCPUs (Intel Xeon).", "r²SCAN single point, 4 runs (11 atoms, spin-polarised, light settings): from 65 s (243 k-points) to 2.4 min (280 k-points) on 16 vCPUs, summing to 7.0 min.", "r²SCAN relaxation, 9 runs: from 16 s (11 atoms, 243 k-points, 8 steps) to 1.7 min (11 atoms, 243 k-points, spin-polarised, 18 steps) on 16 vCPUs, summing to 7.6 min.", "r²SCAN single point, 2 runs (11 atoms, light settings): 23 s (280 k-points) and 24 s (288 k-points) on 4 vCPUs (Intel Xeon).", "r²SCAN single point, 102 runs: from 8 s (11 atoms, 280 k-points, spin-polarised, light settings) to 63 s (22 atoms, 144 k-points, spin-polarised, light settings) on 16 vCPUs, summing to 31 min.", "r²SCAN single point with band energies (22 atoms, 288 k-points, bands at 205 k-points, spin-polarised): 64 s on 16 vCPUs (AMD EPYC).", "Together these used 13 vCPU-hours."]}}